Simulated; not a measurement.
{"step": "CCN* → C2* + N*", "face": "IrAl(110)", "about": "Part of a survey of atoms and small clusters of C, B, Si and P, some with N or O, which a precursor or co-reactant might leave in the thermal atomic layer deposition of IrAl on itself. The slab was cut from the crystal at rev-vdW-DF2's lattice (a = 3.006 Å), and is 6.5 Å thick, with its lowest 50% of atoms held and Al and Ir outermost. In rev-vdW-DF2 it had the lowest surface energy, by only 1 to 3%, of 8 endings of 5 low-index faces that aren't polar, each in its smallest cell, at chemical potentials midway between those of the film's equilibria with its two neighbouring solids. In rev-vdW-DF2's tests of this slab with Cl, CO and an adatom, a finer k-mesh than the energies' moved an energy of adsorption by up to 0.04 eV (2.2%), a wider cell (where the site was the same) by 0.02 eV (1.0%), and more held layers by 0.08 eV (4.1%), where the percentages are of those energies' mean size.", "method": "Plane-wave PAW DFT in our DFT code. rev-vdW-DF2 made the structures and vibrations, from starts that learned potentials proposed, and r²SCAN+rVV10, optB88-vdW and RPBE are single points on those structures. optB88-vdW is close kin to rev-vdW-DF2, so their agreement shows little, and RPBE has no dispersion, so it binds large fragments too weakly. A star marks what is adsorbed. Each fragment is alone in its cell on a clean face, where a film that grows is crowded and rough. Energies are electronic, with no zero-point energy unless they say so. The slab is Al32Ir32, with its lowest 32 atoms held, in a cell of 1.02 nm² by 22.5 Å, with a dipole correction. Its k-mesh is 2×2 shifted for structures and 3×3 for energies, which are extrapolated from a Gaussian smearing of 0.2 eV. Each energy had a search for lower electronic states. rev-vdW-DF2's also tested for a magnet, and the other methods have spin only where it found one. Wavenumbers are with the slab held still, so by the reduced mass the stretch of a bond to one of its atoms is too low, by up to about half where that atom is much the lighter. Reactants and products are each at their lowest found, and apart, from runs that aren't among those timed here. Atoms count as bonded within 1.22 times the sum of their covalent radii plus 0.1 Å, and hollows of different stacking aren't told apart.", "search": "The learned potential PET-MAD began 18 scans and 40 guesses with the bonds half made, and refined the lowest, which it also tried at 24 other places. Another learned potential climbed from 32 copies of the lowest tops. DFT tried 4 of the lowest paths, and a lower one may exist. Moves between sites and conformers are taken to be faster than the step. One calculator jumped between all these structures, which is the likely cause of any warning on its trajectory's energy.", "known_errors": ["Against 15 barriers of small molecules on Ru, Rh, Ir and NiAl, derived from measurements (three are those of functionals that match molecular beams, one of them RPBE), the mean absolute error was 0.41 eV (46% of the mean size) in rev-vdW-DF2, 0.50 (55%) in r²SCAN+rVV10, 0.35 (39%) in optB88-vdW and 0.16 (18%) in RPBE. On average rev-vdW-DF2 put the 7 from the gas 0.56 eV (77%) too low, the 5 splittings on the surface 0.29 eV (31%) too low and the 3 recombinations 0.28 eV (22%) too high. In rev-vdW-DF2, 29 differences between them of over 0.2 eV (0.87 on average) were 58% off, and 86% had the right sign. So rev-vdW-DF2 missed our pass mark (0.2 eV and 25%, with differences under 50% off and 85% right in sign). RPBE met it. Trends between faces are barely tested. No measured case had a halogen, a precursor or a large ligand, or was on Mo or a silicide.", "No measured case had B, Si, P, a bare cluster or a C–C scission, and the error in an energy of formation grows with each atom.", "A random 162 steps were searched again on PET-MAD alone, about three times as hard and from another seed. In rev-vdW-DF2 its top was over 0.1 eV lower (about 14% of a typical barrier) in 24, and that much higher in 11. Only 10 of the lower ones were converged saddles that lead to the products, and those were at most 0.5 eV lower.", "As a test of the program alone, VASP made r²SCAN+rVV10 single points on the same structures for 1099 steps of smaller fragments without spin. Its barriers differed from our DFT code's by a mean 0.004 eV (0.6% of their mean size), and by at most 0.03."], "outcome": "The top is a saddle that was converged on DFT's forces, with a negative curvature along its mode. DFT relaxations from its two sides gave the structures before and after it. Those could stop at 0.05 eV/Å, so either may be a shelf and no true minimum.", "top_above_the_reactants_eV": {"rev-vdW-DF2": 1.98, "r²SCAN+rVV10": 1.91, "optB88-vdW": 2.07, "RPBE": 2.42, "range": "0.51 eV, 24% of their mean size (0.16 eV without RPBE)"}, "reaction_energy_eV": {"rev-vdW-DF2": -0.16, "r²SCAN+rVV10": -0.5, "optB88-vdW": -0.14, "RPBE": 0.38, "range": "0.88 eV, 298% of their mean size (0.36 eV without RPBE)", "signs": "differ, but only by RPBE's"}, "rates": {"about": "By transition-state theory, at kT/h over the highest in free energy of the top and the two sides, with no tunnelling, diffusion or count of equivalent paths. Where two fragments meet, a constant is per site, and is to be multiplied by both coverages. The adsorbate's atoms vibrate harmonically on a rigid slab, with imaginary modes and those under 50 cm⁻¹ raised to that, which understates the entropy of what is loosely bound.", "°C": [200, 300, 400], "forward": {"rev-vdW-DF2_zero_point_change_to_the_top_eV": -0.06, "rev-vdW-DF2_prefactor_over_the_top_at_300_°C_per_s": "5.4e+11", "log10_rate_constant_per_s": {"rev-vdW-DF2": [-8.8, -5.2, -2.7], "r²SCAN+rVV10": [-8.0, -4.6, -2.1], "optB88-vdW": [-9.7, -5.9, -3.3], "RPBE": [-13.5, -9.1, -6.0], "range": [5.5, 4.5, 3.9], "range_without_RPBE": [1.7, 1.3, 1.2]}}, "backward": {"rev-vdW-DF2_zero_point_change_to_the_top_eV": -0.04, "rev-vdW-DF2_prefactor_over_the_top_at_300_°C_per_s": "7.2e+12", "log10_rate_constant_per_s": {"rev-vdW-DF2": [-9.6, -5.6, -2.8], "r²SCAN+rVV10": [-12.4, -8.0, -4.9], "optB88-vdW": [-10.2, -6.2, -3.3], "RPBE": [-8.5, -4.8, -2.1], "range": [3.9, 3.2, 2.8], "range_without_RPBE": [2.8, 2.4, 2.1]}}}, "in_rev-vdW-DF2": {"apart": {"CCN*": "C to 1 Al and 2 Ir", "C2*": "C to 2 Al and 1 Ir (×2)", "N*": "N to 2 Al and 2 Ir"}, "along_the_path": {"before": {"eV_against_the_top_on_the_structures_mesh": -1.36, "parting_C2–N3_Å": 1.24, "bonded": "C to 2 Al and 1 Ir; C to 1 Al; N to 1 Ir"}, "top": {"eV_against_the_top_on_the_structures_mesh": 0.0, "parting_C2–N3_Å": 1.87, "bonded": "C to 2 Al and 1 Ir (×2); N to 1 Al and 1 Ir"}, "after": {"eV_against_the_top_on_the_structures_mesh": -2.02, "parting_C2–N3_Å": 3.34, "bonded": "C to 2 Al and 1 Ir (×2); N to 2 Al and 2 Ir"}}, "at_the_top": {"bonds_to_the_slab_Å": {"C1–Ir(s)": [2.03], "C1–Al(s)": [2.07, 2.12], "C2–Ir(s)": [2.06], "C2–Al(s)": [2.13, 2.46], "N3–Al(s)": [1.88], "N3–Ir(s)": [1.94]}, "own_bonds_Å": {"C1–C2": 1.33, "C2–N3": 1.87}, "bader_charge_e": -2.22, "bader_charges_e": {"C1": -0.88, "C2": -0.32, "N3": -1.01}, "work_function_eV": {"clean": 5.22, "with_it": 5.41}, "d_band_centre_of_the_bonded_atoms_when_clean_eV": -1.69, "largest_move_of_a_slab_atom_Å": 0.4, "wavenumbers_cm-1": "514i 206 393 412 446 512 516 601 1360", "structure_Å": "C1 0.00 0.00 1.04; C2 0.80 -1.06 1.16; N3 -0.10 -2.70 1.18; Al(s) 1.48 1.00 -0.01; Al(s) -0.82 -1.56 -0.13; Ir(s) -1.34 0.95 -0.15; Ir(s) 2.25 -1.65 -0.19; Ir(s) 0.54 -4.00 -0.12"}}, "run_times": ["a search for a fragment's poses with the learned potential PET-MAD (67 atoms): 263 s on 16 vCPUs (AMD EPYC).", "a search for a step's saddles with the learned potential PET-MAD (67 atoms): 575 s on 16 vCPUs (AMD EPYC).", "rev-vdW-DF2 search for a saddle and its ends in our DFT code, with the learned potential PET-MAD choosing the steps, 2 runs (67 atoms): 1,045 to 1,171 s each on 16 vCPUs (Intel Xeon).", "rev-vdW-DF2 relaxation of a slab in our DFT code (64 atoms): 18 s on 16 vCPUs (AMD EPYC).", "rev-vdW-DF2 single point on a slab in our DFT code, with a search for lower electronic states, 3 runs (64 to 67 atoms): 18 to 173 s each on 16 vCPUs (AMD EPYC).", "r²SCAN+rVV10 single point on a slab in our DFT code, with a search for lower electronic states, 2 runs (64 to 67 atoms): 67 to 115 s each on 16 vCPUs (AMD EPYC).", "optB88-vdW single point on a slab in our DFT code, with a search for lower electronic states, 2 runs (64 to 67 atoms): 24 to 46 s each on 16 vCPUs (AMD EPYC).", "RPBE single point on a slab in our DFT code, with a search for lower electronic states, 2 runs (64 to 67 atoms): 18 to 36 s each on 16 vCPUs (AMD EPYC, Intel Xeon).", "searches for saddles and their ends with a learned potential, and not DFT (67 atoms): 14 s on one shared H100.", "rev-vdW-DF2 force constants of an adsorbate by finite differences in our DFT code (67 atoms): 172 s on 16 vCPUs (AMD EPYC)."]}